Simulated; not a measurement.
{"formula": "KYO2", "space_group": "R-3m", "property": "surface energy and band edges", "of": {"face": "(1 0 -1 4)", "termination": "O, with KY at 0.21 Å beneath it as cut"}, "method": {"name": "r²SCAN on a slab, with HSE06 for the band edges that are marked so", "program": "dft", "known_error": "In our tests on ten faces, ionisation energies were on average 0.4 eV off in HSE06 and 0.8 in r²SCAN, and up to 1.1 and 1.7 too low (MgO), and seven faces' affinities 0.3 and 0.4 eV off on average, and up to 0.9 and 1.2; the surface energy is untested."}, "notes": ["The band edges are the crystal's own, and leave out the face's states in the gap.", "The cut breaks 7.9 K–O (2.79 Å) and 7.9 Y–O (2.31 Å) bonds per nm², for the two new faces together.", "The slab is bare and stoichiometric. A learned potential (PET-OMat) chose its cut and starting positions, from which r²SCAN relaxed it, with its middle held. A reconstruction may have been missed.", "The remaining notes are on the crystal's structure and ground state.", "The gap in r²SCAN is typically 20 to 30% too narrow, by our tests."], "structure": {"cell": {"a": 3.456, "c": 18.581}, "sites": [["K", "3a", 0, 0, 0], ["Y", "3b", 0, 0, 0.5], ["O", "6c", 0, 0, 0.2288]], "relaxed_in": "r²SCAN", "starting_structure": "a calculated one from the Materials Project", "slab": {"atoms": 32, "thickness_A": 20.1, "surface_cell": {"a": 3.46, "b": 7.37, "gamma": 90.0}}}, "values": {"surface_energy_J_per_m2": 0.68, "ionisation_energy_eV": 4.34, "electron_affinity_eV": -0.21, "ionisation_energy_hse06_eV": 4.99, "electron_affinity_hse06_eV": -0.64, "filled_surface_states_above_valence_top_eV": 0.26, "tensile_surface_stress_averaged_over_directions_N_per_m": 1.1, "outer_atoms_move_out_from_slab_middle_A": {"O": -0.14}}, "ground_state": {"method": "r²SCAN", "program": "dft", "energy_above_hull_meV_per_atom": 0, "magnetic_order": "none"}, "notes_on_the_results": {"notes": ["The slab's lowest empty level lies 0.9 eV below the crystal's conduction band. It isn't counted as a state of the face, since it is bound by under 0.7 eV, if at all, and so probably spreads into the vacuum."]}, "run_times": {"this_property": ["The learned potential PET-OMat, first guess at the structure, which DFT may not use (4 atoms): 8 s on 4 vCPUs (Intel Xeon).", "The learned potential PET-OMat, screening and relaxations of candidate slabs, 3 runs (at most 128 atoms): from 25 s (1 face) to 2.3 min (13 faces) on 16 vCPUs (AMD EPYC), summing to 3.5 min.", "r²SCAN relaxation in a fixed cell, 2 runs (24 atoms, 15 k-points, cell with vacuum, 5 steps): 37 to 39 s each on 4 vCPUs (Intel Xeon Platinum 8488C).", "r²SCAN single point, 4 runs: from 3 s (4 atoms, 180 k-points) to 29 s (24 atoms, 24 k-points, cell with vacuum) on 4 vCPUs, summing to 66 s.", "r²SCAN relaxation in a fixed cell, 4 runs (cell with vacuum): from 9 s (32 atoms, 15 k-points, 2 steps) to 24 s (56 atoms, 9 k-points, 4 steps) on 16 vCPUs (AMD EPYC), summing to 69 s.", "r²SCAN single point, 4 runs (cell with vacuum): from 10 s (32 atoms, 18 k-points) to 25 s (56 atoms, 12 k-points) on 16 vCPUs (AMD EPYC), summing to 71 s.", "r²SCAN single point, 4 runs: from 9 s (8 atoms, 108 k-points) to 30 s (40 atoms, 4 k-points, cell with vacuum) on 4 vCPUs (AMD EPYC), summing to 77 s.", "r²SCAN single point with band energies, 3 runs (cell with vacuum): from 22 s (32 atoms, 18 k-points, bands at 28 k-points) to 54 s (56 atoms, 12 k-points, bands at 20 k-points) on 16 vCPUs (AMD EPYC), summing to 1.7 min.", "r²SCAN single point with band energies, 2 runs (4 atoms, bands at 1 k-point): 4 s (100 k-points) and 5 s (108 k-points) on 4 vCPUs (AMD EPYC).", "HSE06 single point with band energies (4 atoms, 100 k-points, bands at 1 k-point): 6 s on 16 vCPUs (AMD EPYC).", "HSE06 single point, 3 runs (cell with vacuum): from 22 s (24 atoms, 12 k-points) to 34 s (40 atoms, 4 k-points) on 16 vCPUs (AMD EPYC), summing to 83 s.", "Together these used 2.7 vCPU-hours.", "These runs were for 3 cuts of its faces together."]}}